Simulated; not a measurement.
{"material": "amorphous Sr₀.₈Ge₀.₂O₁.₂ on 4H-SiC", "family": "amorphous insulators on GaN and silicon carbide", "design": {"channel": "4H-SiC", "host": "Sr", "guest": "Ge", "share": 0.2, "nitrogen": 0}, "what": "one periodic stack of amorphous Sr₀.₈Ge₀.₂O₁.₂ and 4H-SiC(0001), with two interfaces", "formula": "Sr36C120Ge9H24O66Si120", "method": "Quenched from the melt with the learned potential PET-MAD, and partly relaxed in r²SCAN with the channel's inner planes held. The barriers use this stack's line-up, HSE06 edges for the channel, and dielectric-dependent PBE0 edges for the vibrating glass. The channel is two mirrored halves, whose backs are capped with hydrogen and face each other across a gap.", "check_against_measurements": {"summary": "Barriers for holes were compared with 18 photoemission values from three groups, mostly of simple oxides on GaN. A change of insulator within one group's values was 0.63 eV off, against 1.03 eV for predicting no change, but among the metal oxides alone it was hardly better than predicting no change. Barriers for electrons failed the same check (1.6 eV off, no better than no change), and oxynitrides, the interface's own dipole and the other properties are unchecked.", "properties": {"barrier for holes": {"bar": "missed, with an error in a change of 0.63 eV, where 0.5 was allowed and predicting no change gives 1.03", "least_change_taken_as_resolved": "0.65 eV"}}, "failed": {"barrier for electrons": "an error in a change of 1.63 eV, against a bar of 0.50 and 1.60 for predicting no change"}}, "known_limit": "Against 12 measured cases on GaN and SiC, ten of this method's conduction edges were within about 0.8 eV, as often high as low. MgO's was about 3 eV too low, and that of an oxide of Al and Ti 1.5 eV too high. So a change in the barrier for electrons between insulators was no better than predicting none.", "caveats": ["By our own rule, a cell is partly crystallised if its cations' strongest Bragg peak is over half a perfect crystal's. Glassy ones have 0.15 to 0.4 of it, and some lie between.", "The hybrid's gaps of these glasses can miss those of real films by about 2 eV either way. Silica's is 9.9 eV against a measured 8.9 (Afanas'ev and Stesmans, 2000), and MgO's barriers on GaN are 2.3 eV for holes and 0.1 for electrons, against a measured 1.2 and 2.8 (Supardan and colleagues, 2019)."], "quench_ps": 13.8, "partly_crystallised": false, "strongest_bragg_peak_of_the_cations": 0.167, "barriers_ev": {"electrons": 0.107, "holes": 1.503}, "r2scan_gap_at_one_k_point_ev": 0.061, "largest_force_left_ev_angstrom": 0.366, "structure_from_learned_potential": {"lattice_angstrom": [[9.228, 5.328, 0.0], [-9.228, 5.328, 0.0], [0.0, 0.0, 49.811]], "sites_fractional": [["Si", 0.0008, 0.5002, 0.5529], ["Si", 0.1719, 0.8351, 0.552], ["Si", 0.9981, 0.9952, 0.5515], ["Si", 0.1675, 0.3304, 0.5511], ["Si", 0.334, 0.6658, 0.552], ["Si", 0.336, 0.1652, 0.5479], ["Si", 0.5003, 0.498, 0.5495], ["Si", 0.6637, 0.8318, 0.5537], ["Si", 0.5068, 0.0091, 0.55], ["Si", 0.6681, 0.3333, 0.5472], ["Si", 0.8291, 0.6642, 0.5525], ["Si", 0.8369, 0.1683, 0.5514], ["C", 0.1671, 0.666, 0.5385], ["C", 0.335, 0.9995, 0.5366], ["C", 0.1664, 0.1632, 0.5375], ["C", 0.3342, 0.4992, 0.5378], ["C", 0.5004, 0.8352, 0.5385], ["C", 0.4998, 0.3332, 0.5351], ["C", 0.6655, 0.6671, 0.5381], ["C", 0.8322, 0.9979, 0.5385], ["C", 0.6729, 0.1703, 0.5361], ["C", 0.8352, 0.5015, 0.5379], ["C", 0.0001, 0.8298, 0.5385], ["C", 0.0028, 0.335, 0.538], ["Si", 0.1666, 0.6664, 0.5007], ["Si", 0.333, 0.999, 0.4996], ["Si", 0.1659, 0.1658, 0.5], ["Si", 0.3333, 0.5002, 0.5002], ["Si", 0.5002, 0.8334, 0.5007], ["Si", 0.5001, 0.3335, 0.4986], ["Si", 0.6667, 0.6676, 0.5004], ["Si", 0.8326, 0.9991, 0.5007], ["Si", 0.668, 0.1672, 0.4992], ["Si", 0.8342, 0.5006, 0.5001], ["Si", 0.9998, 0.8324, 0.5007], ["Si", 0.0005, 0.334, 0.5005], ["C", 0.1667, 0.5, 0.4871], ["C", 0.3333, 0.8333, 0.4871], ["C", 0.1667, 1.0, 0.4871], ["C", 0.3333, 0.3333, 0.4871], ["C", 0.5, 0.6667, 0.4871], ["C", 0.5, 0.1667, 0.4871], ["C", 0.6667, 0.5, 0.4871], ["C", 0.8333, 0.8333, 0.4871], ["C", 0.6667, 1.0, 0.4871], ["C", 0.8333, 0.3333, 0.4871], ["C", 0.0, 0.6667, 0.4871], ["C", 0.0, 0.1667, 0.4871], ["Si", 0.1667, 0.5, 0.4491], ["Si", 0.3333, 0.8333, 0.4491], ["Si", 0.1667, 1.0, 0.4491], ["Si", 0.3333, 0.3333, 0.4491], ["Si", 0.5, 0.6667, 0.4491], ["Si", 0.5, 0.1667, 0.4491], ["Si", 0.6667, 0.5, 0.4491], ["Si", 0.8333, 0.8333, 0.4491], ["Si", 0.6667, 1.0, 0.4491], ["Si", 0.8333, 0.3333, 0.4491], ["Si", 0.0, 0.6667, 0.4491], ["Si", 0.0, 0.1667, 0.4491], ["C", 0.1667, 0.6667, 0.4364], ["C", 0.3333, 0.0, 0.4364], ["C", 0.1667, 0.1667, 0.4364], ["C", 0.3333, 0.5, 0.4364], ["C", 0.5, 0.8333, 0.4364], ["C", 0.5, 0.3333, 0.4364], ["C", 0.6667, 0.6667, 0.4364], ["C", 0.8333, 0.0, 0.4364], ["C", 0.6667, 0.1667, 0.4364], ["C", 0.8333, 0.5, 0.4364], ["C", 0.0, 0.8333, 0.4364], ["C", 0.0, 0.3333, 0.4364], ["Si", 0.1667, 0.6667, 0.3985], ["Si", 0.3333, 0.0, 0.3985], ["Si", 0.1667, 0.1667, 0.3985], ["Si", 0.3333, 0.5, 0.3985], ["Si", 0.5, 0.8333, 0.3985], ["Si", 0.5, 0.3333, 0.3985], ["Si", 0.6667, 0.6667, 0.3985], ["Si", 0.8333, 0.0, 0.3985], ["Si", 0.6667, 0.1667, 0.3985], ["Si", 0.8333, 0.5, 0.3985], ["Si", 0.0, 0.8333, 0.3985], ["Si", 0.0, 0.3333, 0.3985], ["C", 1.0, 0.5, 0.386], ["C", 0.1667, 0.8333, 0.386], ["C", 0.0, 0.0, 0.386], ["C", 0.1667, 0.3333, 0.386], ["C", 0.3333, 0.6667, 0.386], ["C", 0.3333, 0.1667, 0.386], ["C", 0.5, 0.5, 0.386], ["C", 0.6667, 0.8333, 0.386], ["C", 0.5, 1.0, 0.386], ["C", 0.6667, 0.3333, 0.386], ["C", 0.8333, 0.6667, 0.386], ["C", 0.8333, 0.1667, 0.386], ["Si", 1.0, 0.5, 0.348], ["Si", 0.1667, 0.8333, 0.348], ["Si", 0.0, 0.0, 0.348], ["Si", 0.1667, 0.3333, 0.348], ["Si", 0.3333, 0.6667, 0.348], ["Si", 0.3333, 0.1667, 0.348], ["Si", 0.5, 0.5, 0.348], ["Si", 0.6667, 0.8333, 0.348], ["Si", 0.5, 1.0, 0.348], ["Si", 0.6667, 0.3333, 0.348], ["Si", 0.8333, 0.6667, 0.348], ["Si", 0.8333, 0.1667, 0.348], ["C", 0.1667, 0.6667, 0.3353], ["C", 0.3333, 0.0, 0.3353], ["C", 0.1667, 0.1667, 0.3353], ["C", 0.3333, 0.5, 0.3353], ["C", 0.5, 0.8333, 0.3353], ["C", 0.5, 0.3333, 0.3353], ["C", 0.6667, 0.6667, 0.3353], ["C", 0.8333, 0.0, 0.3353], ["C", 0.6667, 0.1667, 0.3353], ["C", 0.8333, 0.5, 0.3353], ["C", 0.0, 0.8333, 0.3353], ["C", 0.0, 0.3333, 0.3353], ["H", 0.1667, 0.6667, 0.3138], ["H", 0.3333, 0.0, 0.3138], ["H", 0.1667, 0.1667, 0.3138], ["H", 0.3333, 0.5, 0.3138], ["H", 0.5, 0.8333, 0.3138], ["H", 0.5, 0.3333, 0.3138], ["H", 0.6667, 0.6667, 0.3138], ["H", 0.8333, 0.0, 0.3138], ["H", 0.6667, 0.1667, 0.3138], ["H", 0.8333, 0.5, 0.3138], ["H", 0.0, 0.8333, 0.3138], ["H", 0.0, 0.3333, 0.3138], ["Si", 0.9956, 0.4978, 0.9976], ["Si", 0.166, 0.8359, 0.0006], ["Si", 0.9984, 0.0006, 0.0006], ["Si", 0.1644, 0.3329, 0.9986], ["Si", 0.3276, 0.6625, 0.9976], ["Si", 0.3348, 0.1718, 0.0026], ["Si", 0.5035, 0.5065, 0.9983], ["Si", 0.6624, 0.835, 0.9978], ["Si", 0.4957, 0.9979, 0.0022], ["Si", 0.665, 0.3349, 0.0002], ["Si", 0.834, 0.6677, 0.9989], ["Si", 0.8298, 0.1672, 0.0005], ["C", 0.1629, 0.6667, 0.0113], ["C", 0.3313, 0.0015, 0.0135], ["C", 0.1648, 0.1675, 0.013], ["C", 0.3322, 0.4992, 0.0115], ["C", 0.4954, 0.8308, 0.0122], ["C", 0.5013, 0.3381, 0.0126], ["C", 0.668, 0.6711, 0.0118], ["C", 0.8314, 0.0007, 0.0116], ["C", 0.6639, 0.167, 0.0132], ["C", 0.8313, 0.4995, 0.0121], ["C", 0.9998, 0.835, 0.0127], ["C", 0.998, 0.333, 0.0118], ["Si", 0.1658, 0.6663, 0.0498], ["Si", 0.3326, 0.9997, 0.0512], ["Si", 0.1661, 0.1671, 0.0508], ["Si", 0.3333, 0.5001, 0.0497], ["Si", 0.499, 0.8319, 0.0502], ["Si", 0.5007, 0.3351, 0.0506], ["Si", 0.6666, 0.6675, 0.0498], ["Si", 0.8329, 0.9998, 0.0502], ["Si", 0.6667, 0.1671, 0.051], ["Si", 0.8331, 0.5, 0.0501], ["Si", 0.9998, 0.8333, 0.0506], ["Si", 1.0, 0.3337, 0.05], ["C", 0.1667, 0.5, 0.0631], ["C", 0.3333, 0.8333, 0.0631], ["C", 0.1667, 1.0, 0.0631], ["C", 0.3333, 0.3333, 0.0631], ["C", 0.5, 0.6667, 0.0631], ["C", 0.5, 0.1667, 0.0631], ["C", 0.6667, 0.5, 0.0631], ["C", 0.8333, 0.8333, 0.0631], ["C", 0.6667, 1.0, 0.0631], ["C", 0.8333, 0.3333, 0.0631], ["C", 0.0, 0.6667, 0.0631], ["C", 0.0, 0.1667, 0.0631], ["Si", 0.1667, 0.5, 0.1011], ["Si", 0.3333, 0.8333, 0.1011], ["Si", 0.1667, 1.0, 0.1011], ["Si", 0.3333, 0.3333, 0.1011], ["Si", 0.5, 0.6667, 0.1011], ["Si", 0.5, 0.1667, 0.1011], ["Si", 0.6667, 0.5, 0.1011], ["Si", 0.8333, 0.8333, 0.1011], ["Si", 0.6667, 1.0, 0.1011], ["Si", 0.8333, 0.3333, 0.1011], ["Si", 0.0, 0.6667, 0.1011], ["Si", 0.0, 0.1667, 0.1011], ["C", 0.1667, 0.6667, 0.1138], ["C", 0.3333, 0.0, 0.1138], ["C", 0.1667, 0.1667, 0.1138], ["C", 0.3333, 0.5, 0.1138], ["C", 0.5, 0.8333, 0.1138], ["C", 0.5, 0.3333, 0.1138], ["C", 0.6667, 0.6667, 0.1138], ["C", 0.8333, 0.0, 0.1138], ["C", 0.6667, 0.1667, 0.1138], ["C", 0.8333, 0.5, 0.1138], ["C", 0.0, 0.8333, 0.1138], ["C", 0.0, 0.3333, 0.1138], ["Si", 0.1667, 0.6667, 0.1517], ["Si", 0.3333, 0.0, 0.1517], ["Si", 0.1667, 0.1667, 0.1517], ["Si", 0.3333, 0.5, 0.1517], ["Si", 0.5, 0.8333, 0.1517], ["Si", 0.5, 0.3333, 0.1517], ["Si", 0.6667, 0.6667, 0.1517], ["Si", 0.8333, 0.0, 0.1517], ["Si", 0.6667, 0.1667, 0.1517], ["Si", 0.8333, 0.5, 0.1517], ["Si", 0.0, 0.8333, 0.1517], ["Si", 0.0, 0.3333, 0.1517], ["C", 1.0, 0.5, 0.1642], ["C", 0.1667, 0.8333, 0.1642], ["C", 0.0, 0.0, 0.1642], ["C", 0.1667, 0.3333, 0.1642], ["C", 0.3333, 0.6667, 0.1642], ["C", 0.3333, 0.1667, 0.1642], ["C", 0.5, 0.5, 0.1642], ["C", 0.6667, 0.8333, 0.1642], ["C", 0.5, 1.0, 0.1642], ["C", 0.6667, 0.3333, 0.1642], ["C", 0.8333, 0.6667, 0.1642], ["C", 0.8333, 0.1667, 0.1642], ["Si", 1.0, 0.5, 0.2022], ["Si", 0.1667, 0.8333, 0.2022], ["Si", 0.0, 0.0, 0.2022], ["Si", 0.1667, 0.3333, 0.2022], ["Si", 0.3333, 0.6667, 0.2022], ["Si", 0.3333, 0.1667, 0.2022], ["Si", 0.5, 0.5, 0.2022], ["Si", 0.6667, 0.8333, 0.2022], ["Si", 0.5, 1.0, 0.2022], ["Si", 0.6667, 0.3333, 0.2022], ["Si", 0.8333, 0.6667, 0.2022], ["Si", 0.8333, 0.1667, 0.2022], ["C", 0.1667, 0.6667, 0.2149], ["C", 0.3333, 0.0, 0.2149], ["C", 0.1667, 0.1667, 0.2149], ["C", 0.3333, 0.5, 0.2149], ["C", 0.5, 0.8333, 0.2149], ["C", 0.5, 0.3333, 0.2149], ["C", 0.6667, 0.6667, 0.2149], ["C", 0.8333, 0.0, 0.2149], ["C", 0.6667, 0.1667, 0.2149], ["C", 0.8333, 0.5, 0.2149], ["C", 0.0, 0.8333, 0.2149], ["C", 0.0, 0.3333, 0.2149], ["H", 0.1667, 0.6667, 0.2363], ["H", 0.3333, 0.0, 0.2363], ["H", 0.1667, 0.1667, 0.2363], ["H", 0.3333, 0.5, 0.2363], ["H", 0.5, 0.8333, 0.2363], ["H", 0.5, 0.3333, 0.2363], ["H", 0.6667, 0.6667, 0.2363], ["H", 0.8333, 0.0, 0.2363], ["H", 0.6667, 0.1667, 0.2363], ["H", 0.8333, 0.5, 0.2363], ["H", 0.0, 0.8333, 0.2363], ["H", 0.0, 0.3333, 0.2363], ["O", 0.6699, 0.8399, 0.6557], ["O", 0.8941, 0.7554, 0.9025], ["Ge", 0.1506, 0.3019, 0.7926], ["Sr", 0.8732, 0.8384, 0.6783], ["O", 0.9874, 0.694, 0.7011], ["Sr", 0.0432, 0.977, 0.8152], ["O", 0.1574, 0.3197, 0.9659], ["Sr", 0.3977, 0.0245, 0.77], ["O", 0.1878, 0.9337, 0.7392], ["O", 0.8476, 0.9228, 0.8468], ["Sr", 0.4044, 0.8715, 0.6103], ["Sr", 0.5813, 0.2493, 0.6688], ["O", 0.1555, 0.2785, 0.8273], ["O", 0.8365, 0.174, 0.5832], ["O", 0.1165, 0.6618, 0.851], ["O", 0.8062, 0.1634, 0.9668], ["O", 0.6552, 0.8231, 0.5859], ["O", 0.5768, 0.3346, 0.6229], ["O", 0.8119, 0.648, 0.5844], ["Sr", 0.6357, 0.4901, 0.7867], ["O", 0.0711, 0.6069, 0.6518], ["O", 0.5339, 0.2161, 0.8047], ["O", 0.5176, 0.5554, 0.8499], ["O", 0.352, 0.4773, 0.647], ["O", 0.3295, 0.708, 0.7239], ["Ge", 0.9237, 0.5706, 0.6736], ["O", 0.3169, 0.3198, 0.7803], ["Sr", 0.2624, 0.5849, 0.6801], ["Sr", 0.3869, 0.2986, 0.8353], ["Sr", 0.1164, 0.115, 0.7369], ["O", 0.0115, 0.0034, 0.9667], ["O", 0.3314, 0.1704, 0.9691], ["O", 0.1591, 0.3361, 0.7094], ["Ge", 0.6473, 0.1587, 0.954], ["O", 0.6002, 0.6585, 0.7563], ["O", 0.7188, 0.4493, 0.8344], ["O", 0.1237, 0.4414, 0.7795], ["Sr", 0.3378, 0.5072, 0.7456], ["Sr", 0.2569, 0.9054, 0.6941], ["Sr", 0.7113, 0.7094, 0.9354], ["O", 0.6297, 0.0369, 0.6943], ["Sr", 0.2163, 0.2484, 0.6697], ["Sr", 0.6084, 0.8732, 0.7323], ["O", 0.3948, 0.8313, 0.6607], ["Ge", 0.1783, 0.6496, 0.8827], ["Ge", 0.1749, 0.0211, 0.9549], ["O", 0.3665, 0.182, 0.5806], ["O", 0.5729, 0.7506, 0.8957], ["Sr", 0.4602, 0.8221, 0.935], ["Sr", 0.7164, 0.0156, 0.874], ["Sr", 0.1703, 0.4767, 0.616], ["Sr", 0.3293, 0.899, 0.8355], ["Sr", 0.1224, 0.6799, 0.7486], ["Sr", 0.4018, 0.0747, 0.8934], ["Sr", 0.0124, 0.6688, 0.9342], ["Sr", 0.9976, 0.7492, 0.6158], ["Sr", 0.7788, 0.6711, 0.8596], ["O", 0.1913, 0.8483, 0.5841], ["Sr", 0.8162, 0.3119, 0.6177], ["O", 0.6566, 0.8444, 0.9656], ["Ge", 0.6675, 0.265, 0.8306], ["O", 0.5039, 0.8152, 0.844], ["O", 0.8525, 0.5039, 0.7664], ["O", 0.2153, 0.0792, 0.922], ["Sr", 0.5886, 0.6012, 0.6248], ["O", 0.9918, 0.4983, 0.5852], ["O", 0.5264, 0.0485, 0.581], ["O", 0.9996, 0.9896, 0.5837], ["O", 0.2837, 0.8152, 0.8989], ["Sr", 0.1865, 0.1495, 0.6113], ["O", 0.0393, 0.5114, 0.9008], ["Ge", 0.5837, 0.9401, 0.6638], ["O", 0.0379, 0.9665, 0.644], ["O", 0.6541, 0.3159, 0.9664], ["Sr", 0.835, 0.2513, 0.774], ["O", 0.1713, 0.3213, 0.583], ["O", 0.8491, 0.6726, 0.9669], ["O", 0.6216, 0.0049, 0.7714], ["O", 0.2869, 0.5644, 0.8761], ["O", 0.9564, 0.1792, 0.8916], ["O", 0.3524, 0.1499, 0.6856], ["O", 0.9971, 0.2486, 0.643], ["O", 0.6233, 0.1165, 0.9204], ["Sr", 0.0291, 0.3523, 0.8574], ["O", 0.3332, 0.6589, 0.5841], ["Sr", 0.9852, 0.3132, 0.9329], ["Sr", 0.6798, 0.855, 0.8048], ["O", 0.8038, 0.606, 0.6543], ["O", 0.3182, 0.6562, 0.9655], ["O", 0.8289, 0.2655, 0.823], ["O", 0.8349, 0.3884, 0.6829], ["O", 0.876, 0.9563, 0.7198], ["Sr", 0.9788, 0.6034, 0.809], ["Ge", 0.5516, 0.3242, 0.5885], ["Ge", 0.4725, 0.6726, 0.8658], ["O", 0.4951, 0.0086, 0.9687], ["O", 0.516, 0.5095, 0.9657], ["O", 0.5773, 0.1448, 0.8572], ["O", 0.2436, 0.0589, 0.8548], ["O", 0.0058, 0.1345, 0.7804], ["Sr", 0.8568, 0.7452, 0.7483], ["O", 0.6388, 0.0769, 0.6392], ["Sr", 0.3404, 0.3578, 0.9382], ["O", 0.1772, 0.8635, 0.9662], ["Sr", 0.8337, 0.0077, 0.6166], ["Sr", 0.9022, 0.2097, 0.6884], ["Sr", 0.0316, 0.0031, 0.8853], ["O", 0.2001, 0.8331, 0.7951], ["O", 0.5049, 0.4688, 0.5819], ["O", 0.8437, 0.7438, 0.7996], ["O", 0.987, 0.4869, 0.9655]]}, "structure_after_r2scan": {"lattice_angstrom": [[9.228, 5.328, 0.0], [-9.228, 5.328, 0.0], [0.0, 0.0, 49.811]], "sites_fractional": [["Si", 0.0008, 0.5024, 0.5531], ["Si", 0.1734, 0.8368, 0.5518], ["Si", 0.9975, 0.9957, 0.5523], ["Si", 0.1667, 0.3312, 0.5515], ["Si", 0.3341, 0.6666, 0.5524], ["Si", 0.334, 0.1649, 0.5484], ["Si", 0.4984, 0.4976, 0.5498], ["Si", 0.664, 0.8321, 0.5535], ["Si", 0.506, 0.0075, 0.5506], ["Si", 0.6641, 0.332, 0.5481], ["Si", 0.8285, 0.6639, 0.5528], ["Si", 0.8353, 0.1723, 0.5516], ["C", 0.1652, 0.6655, 0.5385], ["C", 0.3337, 0.9991, 0.5367], ["C", 0.1635, 0.1613, 0.5379], ["C", 0.3319, 0.4986, 0.5381], ["C", 0.498, 0.8333, 0.5385], ["C", 0.4972, 0.3322, 0.5355], ["C", 0.6635, 0.6659, 0.5381], ["C", 0.8307, 0.9987, 0.5392], ["C", 0.669, 0.1688, 0.5365], ["C", 0.8322, 0.4995, 0.5382], ["C", 0.9979, 0.8286, 0.5389], ["C", 0.0011, 0.335, 0.5381], ["Si", 0.1669, 0.6667, 0.5005], ["Si", 0.3338, 0.9997, 0.4995], ["Si", 0.166, 0.1659, 0.5], ["Si", 0.3335, 0.5006, 0.5002], ["Si", 0.5004, 0.8336, 0.5005], ["Si", 0.5001, 0.3336, 0.4987], ["Si", 0.6669, 0.6676, 0.5003], ["Si", 0.8331, 0.0, 0.5008], ["Si", 0.6678, 0.1675, 0.4994], ["Si", 0.834, 0.5005, 0.5001], ["Si", 0.0, 0.8328, 0.5007], ["Si", 0.0008, 0.3347, 0.5004], ["C", 0.1667, 0.5, 0.4871], ["C", 0.3333, 0.8333, 0.4871], ["C", 0.1667, 1.0, 0.4871], ["C", 0.3333, 0.3333, 0.4871], ["C", 0.5, 0.6667, 0.4871], ["C", 0.5, 0.1667, 0.4871], ["C", 0.6667, 0.5, 0.4871], ["C", 0.8333, 0.8333, 0.4871], ["C", 0.6667, 1.0, 0.4871], ["C", 0.8333, 0.3333, 0.4871], ["C", 0.0, 0.6667, 0.4871], ["C", 0.0, 0.1667, 0.4871], ["Si", 0.1667, 0.5, 0.4491], ["Si", 0.3333, 0.8333, 0.4491], ["Si", 0.1667, 1.0, 0.4491], ["Si", 0.3333, 0.3333, 0.4491], ["Si", 0.5, 0.6667, 0.4491], ["Si", 0.5, 0.1667, 0.4491], ["Si", 0.6667, 0.5, 0.4491], ["Si", 0.8333, 0.8333, 0.4491], ["Si", 0.6667, 1.0, 0.4491], ["Si", 0.8333, 0.3333, 0.4491], ["Si", 0.0, 0.6667, 0.4491], ["Si", 0.0, 0.1667, 0.4491], ["C", 0.1667, 0.6667, 0.4364], ["C", 0.3333, 0.0, 0.4364], ["C", 0.1667, 0.1667, 0.4364], ["C", 0.3333, 0.5, 0.4364], ["C", 0.5, 0.8333, 0.4364], ["C", 0.5, 0.3333, 0.4364], ["C", 0.6667, 0.6667, 0.4364], ["C", 0.8333, 0.0, 0.4364], ["C", 0.6667, 0.1667, 0.4364], ["C", 0.8333, 0.5, 0.4364], ["C", 0.0, 0.8333, 0.4364], ["C", 0.0, 0.3333, 0.4364], ["Si", 0.1667, 0.6667, 0.3985], ["Si", 0.3333, 0.0, 0.3985], ["Si", 0.1667, 0.1667, 0.3985], ["Si", 0.3333, 0.5, 0.3985], ["Si", 0.5, 0.8333, 0.3985], ["Si", 0.5, 0.3333, 0.3985], ["Si", 0.6667, 0.6667, 0.3985], ["Si", 0.8333, 0.0, 0.3985], ["Si", 0.6667, 0.1667, 0.3985], ["Si", 0.8333, 0.5, 0.3985], ["Si", 0.0, 0.8333, 0.3985], ["Si", 0.0, 0.3333, 0.3985], ["C", 1.0, 0.5, 0.386], ["C", 0.1667, 0.8333, 0.386], ["C", 0.0, 0.0, 0.386], ["C", 0.1667, 0.3333, 0.386], ["C", 0.3333, 0.6667, 0.386], ["C", 0.3333, 0.1667, 0.386], ["C", 0.5, 0.5, 0.386], ["C", 0.6667, 0.8333, 0.386], ["C", 0.5, 1.0, 0.386], ["C", 0.6667, 0.3333, 0.386], ["C", 0.8333, 0.6667, 0.386], ["C", 0.8333, 0.1667, 0.386], ["Si", 1.0, 0.5, 0.348], ["Si", 0.1667, 0.8333, 0.348], ["Si", 0.0, 0.0, 0.348], ["Si", 0.1667, 0.3333, 0.348], ["Si", 0.3333, 0.6667, 0.348], ["Si", 0.3333, 0.1667, 0.348], ["Si", 0.5, 0.5, 0.348], ["Si", 0.6667, 0.8333, 0.348], ["Si", 0.5, 1.0, 0.348], ["Si", 0.6667, 0.3333, 0.348], ["Si", 0.8333, 0.6667, 0.348], ["Si", 0.8333, 0.1667, 0.348], ["C", 0.1667, 0.6667, 0.3353], ["C", 0.3333, 0.0, 0.3353], ["C", 0.1667, 0.1667, 0.3353], ["C", 0.3333, 0.5, 0.3353], ["C", 0.5, 0.8333, 0.3353], ["C", 0.5, 0.3333, 0.3353], ["C", 0.6667, 0.6667, 0.3353], ["C", 0.8333, 0.0, 0.3353], ["C", 0.6667, 0.1667, 0.3353], ["C", 0.8333, 0.5, 0.3353], ["C", 0.0, 0.8333, 0.3353], ["C", 0.0, 0.3333, 0.3353], ["H", 0.1667, 0.6667, 0.3138], ["H", 0.3333, 0.0, 0.3138], ["H", 0.1667, 0.1667, 0.3138], ["H", 0.3333, 0.5, 0.3138], ["H", 0.5, 0.8333, 0.3138], ["H", 0.5, 0.3333, 0.3138], ["H", 0.6667, 0.6667, 0.3138], ["H", 0.8333, 0.0, 0.3138], ["H", 0.6667, 0.1667, 0.3138], ["H", 0.8333, 0.5, 0.3138], ["H", 0.0, 0.8333, 0.3138], ["H", 0.0, 0.3333, 0.3138], ["Si", 0.9965, 0.4969, 0.9976], ["Si", 0.1671, 0.8362, 0.0006], ["Si", 0.0005, 0.0008, 0.0003], ["Si", 0.1653, 0.3329, 0.9984], ["Si", 0.329, 0.6635, 0.9977], ["Si", 0.3355, 0.1717, 0.0025], ["Si", 0.504, 0.5059, 0.9982], ["Si", 0.6644, 0.8347, 0.9979], ["Si", 0.497, 0.9985, 0.0022], ["Si", 0.6657, 0.335, 0.0004], ["Si", 0.836, 0.6677, 0.9989], ["Si", 0.8307, 0.1671, 0.0006], ["C", 0.1633, 0.6665, 0.0113], ["C", 0.3324, 0.0015, 0.0135], ["C", 0.1657, 0.1675, 0.013], ["C", 0.3328, 0.4993, 0.0114], ["C", 0.4968, 0.8311, 0.0122], ["C", 0.5015, 0.3377, 0.0126], ["C", 0.6688, 0.6701, 0.0117], ["C", 0.833, 0.0006, 0.0115], ["C", 0.6648, 0.1671, 0.0133], ["C", 0.8322, 0.4993, 0.0122], ["C", 0.0006, 0.8349, 0.0127], ["C", 0.9989, 0.3326, 0.0119], ["Si", 0.1659, 0.6665, 0.0497], ["Si", 0.3329, 0.9998, 0.0511], ["Si", 0.1662, 0.1672, 0.0506], ["Si", 0.3335, 0.5001, 0.0496], ["Si", 0.4994, 0.8321, 0.0501], ["Si", 0.5008, 0.3351, 0.0505], ["Si", 0.667, 0.6674, 0.0497], ["Si", 0.8335, 0.9999, 0.0501], ["Si", 0.6668, 0.1672, 0.0509], ["Si", 0.8334, 0.5, 0.05], ["Si", 0.0, 0.8334, 0.0504], ["Si", 0.0003, 0.3336, 0.05], ["C", 0.1667, 0.5, 0.0631], ["C", 0.3333, 0.8333, 0.0631], ["C", 0.1667, 1.0, 0.0631], ["C", 0.3333, 0.3333, 0.0631], ["C", 0.5, 0.6667, 0.0631], ["C", 0.5, 0.1667, 0.0631], ["C", 0.6667, 0.5, 0.0631], ["C", 0.8333, 0.8333, 0.0631], ["C", 0.6667, 1.0, 0.0631], ["C", 0.8333, 0.3333, 0.0631], ["C", 0.0, 0.6667, 0.0631], ["C", 0.0, 0.1667, 0.0631], ["Si", 0.1667, 0.5, 0.1011], ["Si", 0.3333, 0.8333, 0.1011], ["Si", 0.1667, 1.0, 0.1011], ["Si", 0.3333, 0.3333, 0.1011], ["Si", 0.5, 0.6667, 0.1011], ["Si", 0.5, 0.1667, 0.1011], ["Si", 0.6667, 0.5, 0.1011], ["Si", 0.8333, 0.8333, 0.1011], ["Si", 0.6667, 1.0, 0.1011], ["Si", 0.8333, 0.3333, 0.1011], ["Si", 0.0, 0.6667, 0.1011], ["Si", 0.0, 0.1667, 0.1011], ["C", 0.1667, 0.6667, 0.1138], ["C", 0.3333, 0.0, 0.1138], ["C", 0.1667, 0.1667, 0.1138], ["C", 0.3333, 0.5, 0.1138], ["C", 0.5, 0.8333, 0.1138], ["C", 0.5, 0.3333, 0.1138], ["C", 0.6667, 0.6667, 0.1138], ["C", 0.8333, 0.0, 0.1138], ["C", 0.6667, 0.1667, 0.1138], ["C", 0.8333, 0.5, 0.1138], ["C", 0.0, 0.8333, 0.1138], ["C", 0.0, 0.3333, 0.1138], ["Si", 0.1667, 0.6667, 0.1517], ["Si", 0.3333, 0.0, 0.1517], ["Si", 0.1667, 0.1667, 0.1517], ["Si", 0.3333, 0.5, 0.1517], ["Si", 0.5, 0.8333, 0.1517], ["Si", 0.5, 0.3333, 0.1517], ["Si", 0.6667, 0.6667, 0.1517], ["Si", 0.8333, 0.0, 0.1517], ["Si", 0.6667, 0.1667, 0.1517], ["Si", 0.8333, 0.5, 0.1517], ["Si", 0.0, 0.8333, 0.1517], ["Si", 0.0, 0.3333, 0.1517], ["C", 1.0, 0.5, 0.1642], ["C", 0.1667, 0.8333, 0.1642], ["C", 0.0, 0.0, 0.1642], ["C", 0.1667, 0.3333, 0.1642], ["C", 0.3333, 0.6667, 0.1642], ["C", 0.3333, 0.1667, 0.1642], ["C", 0.5, 0.5, 0.1642], ["C", 0.6667, 0.8333, 0.1642], ["C", 0.5, 1.0, 0.1642], ["C", 0.6667, 0.3333, 0.1642], ["C", 0.8333, 0.6667, 0.1642], ["C", 0.8333, 0.1667, 0.1642], ["Si", 1.0, 0.5, 0.2022], ["Si", 0.1667, 0.8333, 0.2022], ["Si", 0.0, 0.0, 0.2022], ["Si", 0.1667, 0.3333, 0.2022], ["Si", 0.3333, 0.6667, 0.2022], ["Si", 0.3333, 0.1667, 0.2022], ["Si", 0.5, 0.5, 0.2022], ["Si", 0.6667, 0.8333, 0.2022], ["Si", 0.5, 1.0, 0.2022], ["Si", 0.6667, 0.3333, 0.2022], ["Si", 0.8333, 0.6667, 0.2022], ["Si", 0.8333, 0.1667, 0.2022], ["C", 0.1667, 0.6667, 0.2149], ["C", 0.3333, 0.0, 0.2149], ["C", 0.1667, 0.1667, 0.2149], ["C", 0.3333, 0.5, 0.2149], ["C", 0.5, 0.8333, 0.2149], ["C", 0.5, 0.3333, 0.2149], ["C", 0.6667, 0.6667, 0.2149], ["C", 0.8333, 0.0, 0.2149], ["C", 0.6667, 0.1667, 0.2149], ["C", 0.8333, 0.5, 0.2149], ["C", 0.0, 0.8333, 0.2149], ["C", 0.0, 0.3333, 0.2149], ["H", 0.1667, 0.6667, 0.2363], ["H", 0.3333, 0.0, 0.2363], ["H", 0.1667, 0.1667, 0.2363], ["H", 0.3333, 0.5, 0.2363], ["H", 0.5, 0.8333, 0.2363], ["H", 0.5, 0.3333, 0.2363], ["H", 0.6667, 0.6667, 0.2363], ["H", 0.8333, 0.0, 0.2363], ["H", 0.6667, 0.1667, 0.2363], ["H", 0.8333, 0.5, 0.2363], ["H", 0.0, 0.8333, 0.2363], ["H", 0.0, 0.3333, 0.2363], ["O", 0.6769, 0.8527, 0.6552], ["O", 0.9007, 0.7473, 0.9018], ["Ge", 0.1898, 0.3095, 0.7913], ["Sr", 0.884, 0.8497, 0.6759], ["O", 0.985, 0.6864, 0.6992], ["Sr", 0.0633, 0.973, 0.814], ["O", 0.1587, 0.3192, 0.9658], ["Sr", 0.4174, 0.9915, 0.7653], ["O", 0.1817, 0.9128, 0.7387], ["O", 0.8654, 0.9093, 0.8453], ["Sr", 0.3925, 0.8682, 0.6121], ["Sr", 0.5822, 0.2397, 0.6725], ["O", 0.1848, 0.2837, 0.8261], ["O", 0.8325, 0.188, 0.5835], ["O", 0.1308, 0.6527, 0.8506], ["O", 0.8061, 0.1625, 0.9671], ["O", 0.6541, 0.8216, 0.5857], ["O", 0.5531, 0.326, 0.6252], ["O", 0.8077, 0.6453, 0.5847], ["Sr", 0.6678, 0.4783, 0.7811], ["O", 0.0883, 0.62, 0.6502], ["O", 0.5468, 0.1863, 0.8013], ["O", 0.5308, 0.5276, 0.8603], ["O", 0.3693, 0.5174, 0.6472], ["O", 0.3704, 0.7233, 0.7265], ["Ge", 0.9319, 0.5771, 0.67], ["O", 0.3629, 0.3402, 0.7805], ["Sr", 0.2874, 0.6181, 0.681], ["Sr", 0.4155, 0.2961, 0.8333], ["Sr", 0.1643, 0.1306, 0.7333], ["O", 0.0167, 0.0033, 0.9665], ["O", 0.3319, 0.1711, 0.969], ["O", 0.1863, 0.367, 0.7072], ["Ge", 0.649, 0.1613, 0.9541], ["O", 0.6388, 0.6679, 0.7557], ["O", 0.7114, 0.4263, 0.8312], ["O", 0.1578, 0.4446, 0.7781], ["Sr", 0.3776, 0.5184, 0.7443], ["Sr", 0.2319, 0.9184, 0.6888], ["Sr", 0.7191, 0.7101, 0.935], ["O", 0.6643, 0.0578, 0.6947], ["Sr", 0.2638, 0.2889, 0.6695], ["Sr", 0.6473, 0.8799, 0.7304], ["O", 0.4109, 0.8712, 0.6637], ["Ge", 0.1885, 0.6437, 0.8829], ["Ge", 0.1799, 0.0214, 0.9542], ["O", 0.3591, 0.1785, 0.5813], ["O", 0.5819, 0.7606, 0.8973], ["Sr", 0.4672, 0.824, 0.9353], ["Sr", 0.7319, 0.0024, 0.8708], ["Sr", 0.1694, 0.4747, 0.6162], ["Sr", 0.3527, 0.8867, 0.8334], ["Sr", 0.1446, 0.66, 0.7484], ["Sr", 0.4136, 0.0708, 0.8914], ["Sr", 0.0207, 0.6658, 0.9344], ["Sr", 0.0041, 0.7538, 0.6145], ["Sr", 0.7979, 0.6551, 0.8579], ["O", 0.1937, 0.85, 0.5838], ["Sr", 0.804, 0.3328, 0.617], ["O", 0.6599, 0.8419, 0.9657], ["Ge", 0.6784, 0.2466, 0.8275], ["O", 0.5167, 0.7832, 0.8429], ["O", 0.8842, 0.4861, 0.7647], ["O", 0.2244, 0.0753, 0.9212], ["Sr", 0.5962, 0.6182, 0.6227], ["O", 0.9927, 0.5042, 0.5855], ["O", 0.5216, 0.0374, 0.582], ["O", 0.9934, 0.985, 0.5848], ["O", 0.2906, 0.8112, 0.8988], ["Sr", 0.1763, 0.1435, 0.6133], ["O", 0.0469, 0.5071, 0.901], ["Ge", 0.6016, 0.9613, 0.6644], ["O", 0.0945, 0.9629, 0.6493], ["O", 0.6551, 0.3172, 0.9668], ["Sr", 0.8684, 0.2386, 0.7735], ["O", 0.1671, 0.3182, 0.5833], ["O", 0.8538, 0.672, 0.967], ["O", 0.6557, 0.9919, 0.7714], ["O", 0.2984, 0.5574, 0.879], ["O", 0.9676, 0.1692, 0.8907], ["O", 0.3646, 0.1757, 0.6961], ["O", 0.0307, 0.2319, 0.6431], ["O", 0.6303, 0.1249, 0.9204], ["Sr", 0.0504, 0.3457, 0.8567], ["O", 0.3322, 0.6616, 0.5846], ["Sr", 0.982, 0.3032, 0.9322], ["Sr", 0.69, 0.8244, 0.8014], ["O", 0.8163, 0.6191, 0.651], ["O", 0.3194, 0.6584, 0.9657], ["O", 0.8507, 0.2655, 0.8222], ["O", 0.8422, 0.3893, 0.6746], ["O", 0.9146, 0.9704, 0.7177], ["Sr", 0.0007, 0.5902, 0.8076], ["Ge", 0.5405, 0.3215, 0.5901], ["Ge", 0.4853, 0.6584, 0.8688], ["O", 0.498, 0.0098, 0.9687], ["O", 0.5156, 0.5085, 0.9657], ["O", 0.5915, 0.1266, 0.8547], ["O", 0.2604, 0.0505, 0.8526], ["O", 0.0523, 0.1403, 0.7782], ["Sr", 0.908, 0.7667, 0.7456], ["O", 0.6561, 0.0958, 0.6394], ["Sr", 0.3416, 0.3604, 0.9372], ["O", 0.1795, 0.8638, 0.9664], ["Sr", 0.8219, 0.02, 0.6142], ["Sr", 0.9332, 0.2284, 0.6868], ["Sr", 0.0441, 0.992, 0.8838], ["O", 0.228, 0.809, 0.7928], ["O", 0.5003, 0.4683, 0.5824], ["O", 0.8705, 0.729, 0.7991], ["O", 0.9872, 0.4822, 0.9656]]}, "definitions": "The barrier for holes is the channel's valence edge less the insulator's, and that for electrons is the insulator's conduction edge less the channel's. By our own rule, the glass's valence edge passes over one filled level for every 20 anions, which in oxides usually puts it 0.2 to 0.7 eV under the highest, and with nitrogen can put it further. Its conduction edge passes over up to as many empty levels that are spread over fewer than ten atoms.", "run_times": ["r²SCAN and HSE06 on the channel's crystal (8 atoms): 8 s on 16 vCPUs (Intel Xeon).", "melt, quench and vibrations of the glass with PET-MAD, 6 runs (99 atoms): 1,596 to 2,831 s each on 4 vCPUs (AMD EPYC, Intel Xeon).", "r²SCAN relaxation of the glass in the DFT code, 6 runs (99 atoms): 202 to 524 s each on 16 vCPUs (AMD EPYC, Intel Xeon).", "levels of the glass in the DFT code, once with HSE06 and twice with dielectric-dependent PBE0, 6 runs (99 atoms): 250 to 460 s each on 16 vCPUs (AMD EPYC, Intel Xeon).", "melt and quench of the insulator on the channel with PET-MAD, 10 runs (279 atoms): 861 to 2,237 s each on 16 vCPUs (AMD EPYC, Intel Xeon).", "r²SCAN relaxation of the stack in the DFT code, 10 runs (375 atoms): 296 to 822 s each on 16 vCPUs (AMD EPYC, Intel Xeon)."]}